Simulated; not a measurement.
{"formula": "Ba3PtIn3Sn2", "space_group": "P-62m", "property": "optical response and colour of a metal", "method": {"name": "r²SCAN", "program": "dft", "known_error": "In our tests on 21 metals, its reflectance near 633 nm missed the measured one by 4 percentage points in the median, but by 19 to 28 in copper, TiN and AuAl₂, and in an earlier test by 38 in VN."}, "notes": ["The spectrum is that of independent particles, without local fields or spin–orbit coupling. The free electrons' damping isn't calculated, but taken as 0.1 eV. The transitions between bands are smeared by 0.1 eV, and their lifetimes, which would smooth peaks and dips, are left out.", "A reflectance is a flat surface's at normal incidence, and the colour is that of its mirror reflection in daylight. They and ε are means over polarisations. The film is free-standing and has that mean ε, and the sunlight is AM1.5G. The sphere is far smaller than the wavelength, and a value for a range is a mean over photon energy. The dip is the lowest clear local minimum from 390 to 750 nm, and its place is only rough.", "The lowest plasmon is taken as the first energy at which ε₁ rises through zero with an ε₂ under 2, or under 5 if that zero is sharp. The strongest peak of energy loss can lie far higher. Over 8 eV ε₁ often grazes zero, so the plasmon can be many eV wide, and another zero could have counted. Its energy hasn't been tested against measurement."], "values": {"unscreened_plasma_energy_of_free_electrons_eV": 2.71, "least_unscreened_plasma_energy_over_polarisations_eV": 2.46, "polarisation_of_plasmon_and_onset": "across c", "lowest_plasmon_eV": 10.71, "interband_onset_eV": null, "reflectance_percent": {"450 nm": 53, "550 nm": 53, "633 nm": 55, "650 nm": 57}, "permittivity_at_633_nm": {"ε1": -3.2, "ε2": 18}, "dip_in_reflectance": {"wavelength_nm": 520, "reflectance_percent": 49}, "interband_ε2": {"0.5 eV": 21, "0.75 eV": 34, "1 eV": 32, "1.25 eV": 29, "1.5 eV": 28, "2 eV": 18, "3 eV": 11, "5 eV": 5.4}, "plasmonic_quality_−ε1/ε2_at_633_nm": 0.18, "colour_CIELAB": {"L*": 78, "a*": 3, "b*": 0, "C*": 3}, "sunlight_absorbed_by_an_opaque_piece_percent": 45, "daylight_through_a_10_nm_film_percent": 27, "width_of_hyperbolic_range_eV": 0.0, "absorption_of_a_small_sphere_in_water_um2_per_um3": {"400 to 700 nm": 17, "700 to 1350 nm": 4.6}, "mean_interband_ε2_from_800_to_2500_nm": 30}, "structure": {"cell": {"a": 8.016, "c": 5.014}, "sites": [["Ba", "3f", 0.401, 0, 0], ["Pt", "1a", 0, 0, 0], ["In", "3g", 0.775, 0, 0.5], ["Sn", "2d", "1/3", "2/3", 0.5]], "relaxed_in": "r²SCAN", "starting_structure": "a calculated one from the Alexandria database"}, "ground_state": {"method": "r²SCAN", "program": "dft", "energy_above_hull_meV_per_atom": 114, "magnetic_order": "none"}, "notes_on_the_results": {"notes": ["The free electrons' plasma energy is 2.71 eV (2.8 across c and 2.5 along c). The plasmon is given for light polarised across c, where the crystal conducts best. That polarisation's ε₁ first rises through zero at 0.42 eV, but with an ε₂ of 33 that is too damped to count as a plasmon. The lowest zero that is sharp, or has little loss, is the plasmon at 10.71 eV.", "Up to 8 eV, the mean ε₂ of the transitions between bands has a local peak of 34 at 0.8 eV. For light polarised across c, the ε₂ of the transitions between bands is already over 1 at 0.3 eV, the lowest energy that is looked at, so no onset is given. A clear window, in which it stays under 1 just above the plasmon, is looked for only where the plasmon lies under 5 eV.", "At 633 nm, depending on the polarisation, it reflects 58% across c and 50% along c, a contrast of 8 points.", "The absorption of a small sphere of it in water has no strong, clear peak between 0.5 and 5 eV, but rises to 94 μm² per μm³ by 5 eV. The sphere's plasmon needs ε₁ near −3.5 and a small ε₂.", "From 2.16 eV to 3.84 eV, ε₁ is negative for one polarisation and positive for another, and that is the widest of several such stretches. But to count as hyperbolic it has to be larger in size than ε₂ in both, and no such range is 0.05 eV wide. Within that stretch it comes nearest at 2.68 eV, where ε is −6.5 + 16i across c and 3.0 + 10i along c."]}, "run_times": {"this_property": ["r²SCAN single point with independent-particle optics (9 atoms, 324 k-points, 154 bands, k·p interpolation between the k-points): 2.2 min on 4 vCPUs (Intel Xeon)."]}}